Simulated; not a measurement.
{"formula": "NaCaUCl6", "space_group": "P-31c", "property": "orbital make-up of the electronic states", "method": {"name": "r²SCAN+U (U = 1 eV on uranium), with Löwdin's projections of the states", "program": "dft", "known_error": "We haven't tested it with a U on an f shell, and without a U another choice of orbitals often changes a share by 10 to 60% of itself, and typically moves a centre by 0.1 eV, or by 0.3 for an early metal's d and 0.7 for a metal's p."}, "notes": ["The DFT code projects the states on free atoms' orbitals, made orthogonal by Löwdin's method, and our own script averages over energy, so counts and shares are approximate.", "A shell's centre is the mean energy of the middle 80% of its filled states, over all its element's atoms, and its marks are the means around their 10% and 90% points. Its count includes its share of the bonds, so a formally empty shell has one too.", "Energies are from the valence-band top, and states are counted down to −12 eV, or −17 for U 6d and Cl 3p. A shell may have gaps between its marks, so its centre is a mean and needn't be a level. Weight in a distant band can pull a mark far out, and the centre too.", "The U lowers the filled states of the shell that it acts on and raises the empty ones, so these figures depend on its size.", "In reality the 5f states of U are much changed by spin–orbit coupling and by correlation, which are left out, so their figures are only a rough guide.", "The shares of the highest filled and the lowest empty state are means over any states that are degenerate with them. Those within 0.3 eV can differ, since a flatter band nearby can outweigh that state.", "The rest of the states lies in shells that aren't named, such as most elements' outer s, or in no orbital, as between the atoms. Most metals' empty p shells aren't projected on, so their neighbours' counts and shares take in part of that weight.", "The empty d shell of Ca is projected on for the shares, and not for the counts.", "The d shells of Ca and U are wide enough to take in part of the neighbours' states, so their weight in the filled states can be too high.", "The remaining notes are on the crystal's structure and ground state.", "The ground state's moments on uranium are the spins alone, without the orbital moments that spin–orbit coupling brings. The real moments on uranium, and their order, may be quite different, or they may vanish.", "In our tests on UO₂, CeO₂ and CeF₃, the gap in r²SCAN+U was about 1 to 3 eV too narrow (against the measured gaps in Chen and Kaltsoyannis, J. Phys. Chem. C 126, 11426, 2022; Lukens et al., Chemical Science, 2023; and Itoh et al., Journal of Luminescence, 2009).", "With spin–orbit coupling a gap in r²SCAN+U is usually too narrow, so it needn't be nearer the real one than the gap without.", "r²SCAN+U can choose the wrong magnetic order, or give one to a crystal that really has none."], "caution": "The crystal's structure or ground state is in some doubt; see the notes after the results.", "values": {"filled_shells": {"U 6d": {"electrons_per_atom": 1.6, "centre_eV": null, "lower_mark_eV": null, "upper_mark_eV": -3.9}, "U 5f": {"electrons_per_atom": 3.2, "centre_eV": -0.07, "lower_mark_eV": -2.1, "upper_mark_eV": 0.0}, "Cl 3p": {"electrons_per_atom": 5.6, "centre_eV": -4.09, "lower_mark_eV": -5.0, "upper_mark_eV": -3.3}}, "shares_within_0.3_eV_of_the_valence_band_top_percent": {"U 5f": 96, "Cl 3p": 3}, "shares_within_0.3_eV_of_the_conduction_band_bottom_percent": {"U 5f": 64, "U 6d": 17, "Ca 3d": 10, "Cl 3p": 4, "the rest": 5}, "shares_of_the_highest_filled_state_percent": {"U 5f": 95, "Cl 3p": 4}, "shares_of_the_lowest_empty_state_percent": {"U 6d": 51, "Ca 3d": 19, "U 5f": 15, "Cl 3p": 6, "the rest": 8}, "other_spins_edge_below_the_valence_band_top_eV": 3.07, "other_spins_edge_above_the_conduction_band_bottom_eV": 0.44, "top_and_bottom_have_opposite_spins": false}, "structure": {"cell": {"a": 7.077, "c": 12.137}, "sites": [["Na", "2b", 0, 0, 0], ["Ca", "2c", "1/3", "2/3", 0.25], ["U", "2d", "2/3", "1/3", 0.25], ["Cl", "12i", 0.0043, 0.3468, 0.1271]], "relaxed_in": "r²SCAN+U (U = 1 eV on uranium)", "starting_structure": "a calculated one from the Alexandria database"}, "ground_state": {"method": "r²SCAN+U", "program": "dft", "energy_above_hull_meV_per_atom": 43, "magnetic_order": "ferromagnetic", "kind_of_order_is_decided_in_this_method": false}, "notes_on_the_results": {"notes": ["Part of U 6d lies far down, among the s bands, which pull its lower mark down to −16.3 eV, and can pull its centre too, which comes out at −6.68 eV, so neither is given as a value.", "The remaining notes are on the crystal's structure and ground state.", "The magnetic order is undecided, since the lowest states are too close to rank with confidence. The spins lie 7.1 Å or more apart and hardly couple, so they would be paramagnetic at all but the lowest temperatures.", "The gap depends on the order: in r²SCAN+U and on the same k-points, another state, with opposed spins and no net moment, has a gap that is 0.06 eV wider.", "The electrons with a U may settle in several states, and this is the lowest that a search found in this cell."]}, "run_times": {"this_property": ["r²SCAN+U single point with density of states, 2 runs (18 atoms, 48 k-points, 405-point k-mesh for the density of states, spin-polarised): 69 to 73 s each on 16 vCPUs (Intel Xeon).", "Of these, the runs added for the analysis of the shells (methods run: r²SCAN+U) used 19 vCPU-minutes.", "Of these, the runs added for the analysis of the band edges (methods run: r²SCAN+U) used 18 vCPU-minutes.", "A calculation may also rest on runs that weren't added for it."]}}